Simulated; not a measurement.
{"series": "Al(dmap)(CH3)2* (dmap is 1-dimethylamino-2-propoxide, C5H12NO), on the clean faces of conductors", "what_changes": "the face", "about": "These values are gathered from the members' own records, and the series may have further members that aren't given here. A pair of members is compared in the methods that have both. The methods disagree on it if two put it in opposite orders, each by more than any stated margin, and it's otherwise too close to tell if one is within that margin. Signs are counted likewise. A percentage is null where the mean size is within the margin. Agreement between methods doesn't show that they're right.", "quantities": [{"quantity": "the energy of Al(dmap)(CH3)2(g) → Al(dmap)(CH3)2*, in eV", "methods_and_checks": ["Plane-wave PAW DFT. rev-vdW-DF2 made the structures and vibrations, from starts that learned potentials proposed, and r²SCAN+rVV10, optB88-vdW and RPBE are single points on those structures. optB88-vdW is close kin to rev-vdW-DF2, so their agreement shows little, and RPBE has no dispersion, so it binds large fragments too weakly. A star marks what is adsorbed. Each fragment is alone in its cell on a clean face, where a film that grows is crowded and rough. Energies are electronic, with no zero-point energy unless they say so. Against 9 binding energies of H, O and small molecules on Ru, Rh and Ir, derived from measurements, the mean absolute error was 0.33 eV (29% of the mean size) in rev-vdW-DF2, 0.49 (43%) in r²SCAN+rVV10, 0.33 (29%) in optB88-vdW and 0.29 (25%) in RPBE. In rev-vdW-DF2, all of them were too strong. RPBE's error is mostly that of NH₃ and two alkanes, which it binds too weakly or not at all. In rev-vdW-DF2, 7 differences between them of over 0.2 eV (0.61 on average) were 25% off, and 100% had the right sign. So rev-vdW-DF2 missed our pass mark (0.2 eV and 25%, with differences under 50% off and 85% right in sign). Trends between faces are barely tested. No measured case had a halogen, a precursor or a large ligand, or was on Mo or a compound. In all 26 whole reactions that were checked against tabulated enthalpies (of metal halides, carbonyls and RuO₄), all four methods put the way from the gaseous precursor to the film too far uphill, by a mean 1.6 to 1.9 eV a molecule (47% to 57% of the mean size). Their spread doesn't show this error, and how it's shared among the steps is unknown."], "members": [{"member": "Cu(111)", "rev-vdW-DF2": -0.95, "r²SCAN+rVV10": -1.25, "optB88-vdW": -1.13, "RPBE": 0.46}, {"member": "Ni(111)", "note": "In DFT 1 of its 6 starts didn't stay whole, and the lowest of those became Al(dmap)(CH3)* + CH3*, so this minimum may be a high and short-lived one, whose energy is no guide to how strongly the face binds it.", "rev-vdW-DF2": -1.44, "r²SCAN+rVV10": -1.88, "optB88-vdW": -1.51, "RPBE": 0.78}, {"member": "NiAl(100)", "note": "In DFT 1 of its 4 starts didn't stay whole, and the lowest of those became Al(dmap)(CH3)* + CH3*, so this minimum may be a high and short-lived one, whose energy is no guide to how strongly the face binds it.", "rev-vdW-DF2": -2.24, "r²SCAN+rVV10": -2.45, "optB88-vdW": -2.32, "RPBE": -0.56}, {"member": "NiAl(110)", "rev-vdW-DF2": -1.43, "r²SCAN+rVV10": -1.53, "optB88-vdW": -1.56, "RPBE": 0.23}, {"member": "Ni₂Al₃(10-11)", "rev-vdW-DF2": -1.83, "r²SCAN+rVV10": -1.95, "optB88-vdW": -1.92, "RPBE": -0.31}, {"member": "η₂-CuAl(001)", "rev-vdW-DF2": -1.91, "r²SCAN+rVV10": -2.15, "optB88-vdW": -1.99, "RPBE": -0.21}, {"member": "θ-CuAl₂(001)", "rev-vdW-DF2": -1.66, "r²SCAN+rVV10": -1.79, "optB88-vdW": -1.77, "RPBE": -0.19}, {"member": "θ-CuAl₂(101)", "rev-vdW-DF2": -1.46, "r²SCAN+rVV10": -1.68, "optB88-vdW": -1.6, "RPBE": -0.19}], "agreement": {"margin": 0.05, "all methods but RPBE": {"on_each_member's_sign": {"agree": 8, "disagree": 0}, "on_each_pair's_order": {"agree": 24, "disagree": 2, "too_close_to_tell": 2}}, "all methods": {"on_each_member's_sign": {"agree": 5, "disagree": 3}, "on_each_pair's_order": {"agree": 19, "disagree": 5, "too_close_to_tell": 4}}, "r²SCAN+rVV10 against rev-vdW-DF2": {"on_each_member's_sign": {"agree": 8, "disagree": 0}, "on_each_pair's_order": {"agree": 24, "disagree": 1, "too_close_to_tell": 3}, "mean_difference": -0.22, "mean_absolute_difference_as_percent_of_the_mean_size": 13.6, "mean_absolute_difference_in_changes_between_members_as_percent_of_their_mean_size": 28.3}, "optB88-vdW against rev-vdW-DF2": {"on_each_member's_sign": {"agree": 8, "disagree": 0}, "on_each_pair's_order": {"agree": 25, "disagree": 0, "too_close_to_tell": 3}, "mean_difference": -0.11, "mean_absolute_difference_as_percent_of_the_mean_size": 6.8, "mean_absolute_difference_in_changes_between_members_as_percent_of_their_mean_size": 9.7}, "RPBE against rev-vdW-DF2": {"on_each_member's_sign": {"agree": 5, "disagree": 3}, "on_each_pair's_order": {"agree": 20, "disagree": 2, "too_close_to_tell": 6}, "mean_difference": 1.62, "mean_absolute_difference_as_percent_of_the_mean_size": 100.1, "mean_absolute_difference_in_changes_between_members_as_percent_of_their_mean_size": 69.3}}}]}